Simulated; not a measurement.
{"formula": "Co2P2O7", "space_group": "P-1", "property": "band gap and magnetic moments under pressure", "method": {"name": "r²SCAN+U (U = 2.3 eV on Co), from cells of slightly less and more volume with the shape and atoms relaxed, at 0 K", "program": "dft", "known_error": "In our tests of r²SCAN on nine mostly stiff crystals without moments, the gap's dE/d ln V was on average 1.0 eV from the measured one and its dE/dP 7 meV per GPa, though a soft crystal's error per GPa can be many times that, and those tests say nothing of a magnet's slopes."}, "notes": ["The remaining notes are on the crystal's structure and ground state.", "The crystal's structure is within 0.1 Å of space group C2/m.", "In our tests on oxides, the gap in r²SCAN with a U missed measured ones by 0.5 eV on average, and was about as often too wide as too narrow.", "r²SCAN+U can choose the wrong magnetic order, or give one to a crystal that really has none.", "With a U, an order of the d orbitals can distort a crystal far more than it really does."], "caution": "Some of these results are doubtful; see the notes after them.", "values": {"gap_slope_with_pressure_meV_per_GPa": -5.2, "gap_slope_with_log_volume_eV": 0.72, "least_direct_gap_slope_with_log_volume_eV": 0.51, "log_moment_slope_with_log_volume": 0.05, "hydrostatic_bulk_modulus_GPa": 138}, "structure": {"cell": {"a": 4.496, "b": 5.278, "c": 5.306, "alpha": 103.89, "beta": 97.86, "gamma": 98.05}, "sites": [["Co", "2i", 0.4953, 0.3082, 0.6871], ["P", "2i", 0.0926, 0.7794, 0.7838], ["O", "1a", 0, 0, 0], ["O", "2i", 0.2126, 0.379, 0.376], ["O", "2i", 0.2757, 0.6174, 0.9259], ["O", "2i", 0.2803, 0.9233, 0.6241]], "relaxed_in": "r²SCAN+U (U = 2.3 eV on Co)", "starting_structure": "a calculated one from the Materials Project"}, "ground_state": {"method": "r²SCAN+U", "program": "dft", "energy_above_hull_meV_per_atom": 8, "band_gap_eV": 3.71, "magnetic_order": "antiferromagnetic"}, "notes_on_the_results": {"notes": ["With 2% less and more volume (steps of 0.02 in ln V), and the shape and atoms relaxed, in the same magnetic order, the pressure changes by +2.90 and −2.61 GPa, which is a bulk modulus of 138 GPa. Each 1% of volume changes a by 0.32%, b by 0.34% and c by 0.42%, and the angles too.", "The r²SCAN+U gap changes by −18 meV when squeezed and by +11 meV when stretched, so dE/d ln V is 0.72 eV and dE/dP is −5.2 meV per GPa. The two sides differ, so that slope is rough.", "The least direct gap changes by −13 meV when squeezed and by +7 meV when stretched, so its dE/d ln V is 0.51 eV and its dE/dP is −3.7 meV per GPa. The two sides differ, so that slope is rough.", "The integral of the spin density's size, which is 0.53 μB per atom, changes by −0.11% when squeezed and by +0.10% when stretched, so d ln m/d ln V is 0.05.", "A slope of under 1 eV in the volume is within the method's error, so even its sign is unsure.", "The remaining notes are on the crystal's structure and ground state.", "The crystal's relaxation began in space group C2/m with 11 atoms in the primitive cell, and didn't keep that symmetry.", "The crystal lies 8 meV per atom above another structure of this formula, a measured one (COD 2006658) in space group P2_1/c."]}, "run_times": {"this_property": ["r²SCAN+U relaxation in a fixed cell, 11 runs (22 atoms, 168 k-points, spin-polarised): from 44 s (3 steps) to 1.9 min (6 steps) on 16 vCPUs, summing to 13 min.", "r²SCAN+U single point with band energies, 3 runs (22 atoms, 168 k-points, spin-polarised): from 32 s to 43 s (both of those: bands at 97 k-points) on 16 vCPUs (AMD EPYC), summing to 1.8 min.", "Together these used 4.0 vCPU-hours."]}}